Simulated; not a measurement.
{"formula": "Na2BeSiO4", "space_group": "P2_1/c", "property": "point defect", "of": {"defect": "interstitial O"}, "method": {"name": "r²SCAN supercell at one k-point, searched from several starting structures in PBEsol, corrected for its size, and set against HSE06's band edges", "program": "VASP 6.6.1, with our DFT code for the band edges and the permittivity, and pydefect 0.10.1 for the correction"}, "notes": ["Charges from +2 to −2 were calculated, in a supercell of 128 atoms whose images lie 12.1 Å apart. There, at one mean-value k-point, away from Γ, VASP relaxed 17 defect structures with PBEsol, and then, with r²SCAN, the best at each charge that the defect held. A relaxation stops, often at its first step in the second functional, once it is predicted to gain under 4 meV more in the first or 8 meV in the second, and that gain is counted. One that runs out of steps may have up to 50 meV left. The size correction (after Kumagai and Oba) uses a static permittivity of 4.8 to 7.7 by axis.", "The remaining notes are on the crystal's structure and ground state.", "The gap in r²SCAN is typically 20 to 30% too narrow, by our tests."], "caution": "Some of these results are doubtful; see the notes after them.", "values": {"host_band_gap_eV": 6.53, "stable_charges": [1, 0, -1, -2], "transition_levels": [{"charges": "+1/0", "above_valence_band_eV": 1.06, "below_conduction_band_eV": 5.46}, {"charges": "0/-1", "above_valence_band_eV": 3.69, "below_conduction_band_eV": 2.83}, {"charges": "-1/-2", "above_valence_band_eV": 4.45, "below_conduction_band_eV": 2.07}], "formation_energy_with_fermi_level_at_valence_band_top_eV": {"+1": 1.55, "0": 2.62, "-1": 6.31, "-2": 10.76}, "formation_energy_with_fermi_level_in_mid_gap_eV": 2.62, "growth_for_these_energies": {"favours_the_defect": "most", "chemical_potentials_from_elements_at_0_K_eV": {"O": -1.1}, "in_equilibrium_with": ["O₂ gas at 1000 K and 1 bar"]}, "opposite_growth": {"chemical_potentials_from_elements_at_0_K_eV": {"O": -5.11}, "in_equilibrium_with": ["elemental Na", "solid BeO from the Materials Project", "solid NaSi from the Materials Project"], "adds_to_formation_energy_eV": 4.01}, "unpaired_electrons": {"+1": 1, "0": 0, "-1": 1, "-2": 0}, "capture_of_a_carrier": {"charge_before": -1, "captures": "hole", "zero_phonon_line_eV": 3.69, "relaxation_energy_eV": 2.25, "mean_phonon_energy_meV": 44, "huang_rhys_factor": 51.8, "classical_barrier_to_nonradiative_capture_eV": 0.23, "emission_peak_if_radiative_eV": 1.44, "emission_width_at_300_K_eV": 0.89}}, "structure": {"cell": {"a": 7.023, "b": 4.938, "c": 9.896, "beta": 90.03}, "sites": [["Na", "4e", 0.0015, 0.2097, 0.1102], ["Na", "4e", 0.2642, 0.6837, 0.1397], ["Be", "4e", 0.499, 0.6582, 0.412], ["Si", "4e", 0.278, 0.156, 0.3419], ["O", "4e", 0.0605, 0.2354, 0.3756], ["O", "4e", 0.3143, 0.6635, 0.8787], ["O", "4e", 0.3174, 0.207, 0.1807], ["O", "4e", 0.4385, 0.168, 0.9254]], "relaxed_in": "r²SCAN", "starting_structure": "a calculated one from the Materials Project"}, "ground_state": {"method": "r²SCAN", "program": "our DFT code", "energy_above_hull_meV_per_atom": 0, "magnetic_order": "none"}, "notes_on_the_results": {"notes": ["Aligned by the mean electrostatic potential, HSE06's valence-band top lies 0.83 eV below r²SCAN's, and its conduction-band bottom 0.20 eV above r²SCAN's, whose gap is 5.49 eV with the supercell's settings. Unless it is said below, a deep level stays put while those edges move, so its depth changes by that edge's shift.", "At a charge of −2, it has 2 Be at 1.59 Å, 1 Si at 1.92 Å and 1 Na at 2.07 Å, and one Be atom has moved 0.8 Å towards it. At a charge of −1, with one unpaired electron and 94% of the atoms' spin on two O, it has 1 Si at 1.75 Å, 1 O at 2.06 Å and 3 Na at 2.17 Å, and one O atom has moved 0.9 Å away from it. At a charge of 0, it has 1 O at 1.52 Å. At a charge of +1, with one unpaired electron and 83% of the atoms' spin on two O, it has 1 O at 1.35 Å.", "From its element at 0 K, whatever else that would form, it costs 1.10 eV less.", "At a charge of −1 the defect can capture a hole from the valence-band top, which frees 3.69 eV. The atoms then move, by 3.0 amu^½ Å in mass-weighted distance, and give 2.25 eV to phonons, so the emission peaks at 1.44 eV. Of that relaxation, 0.42 eV is the correction for the cell's size, mostly for the ions' polarisation beyond it. The motion and its forces are only those within the cell. By the forces that set off that motion, the phonons' mean energy is 44 meV, and so the Huang–Rhys factor is 52. That makes the band 0.74 eV wide at half its height in the cold, and 0.89 eV at 300 K. The two states' parabolas cross 0.23 eV up, which is the classical barrier to capture without light. Any error in HSE06's gap passes into these energies. Stiff modes rule the phonons' mean energy, so the Huang–Rhys factor is a lower bound. The hole is taken from its band's edge, though by this method it first traps itself in this crystal, by 1.04 eV, which would lower the zero-phonon line by as much. In our tests in GaN, this method's emission peaks were 0.15 to 0.9 eV too low.", "With the Fermi level at the valence-band top, the formation energy is 3.27 eV at a charge of +2. By these runs that charge is never stable, and in a larger cell the defect may not keep it.", "O₂ is taken as no richer than at 1000 K and 1 bar, and all else is at 0 K. With the Fermi level less than 1.14 eV below the conduction-band bottom its energy is below zero, so it would form until it had pushed the Fermi level back.", "By this method, the last hole at a charge of +1 is bound hardly more deeply, if at all, than one that traps itself in the perfect crystal, which gains 1.04 eV with its self-interaction avoided. So it may belong or pass to the host, and that charge may not be stable. Each charge's spin was chosen at a k-point that splits degenerate levels, and in PBEsol unless another came close there, so a higher one may be the true one. Only its likeliest places were calculated, so a lower one may have been missed. Only the nearest neighbours are listed, so longer bonds may be left out. HSE06 often makes so wide a gap too narrow, by a few tenths of an eV or, in the widest, by over 2 eV, so levels may lie further from one edge or both than is given, and one just inside the true gap may be missed. The edges' error also passes into the formation energies of charged states, and of those with a shallow or localised carrier."], "on_the_method": {"known_error": "This sort of defect wasn't checked systematically, but donors' levels deeper than 0.1 eV were 0.4 eV from measured ones on average, and anion vacancies' 0.6 eV; formation energies were 0.5 eV off for Schottky and Frenkel pairs, nearly all in halides, and a like calculation of neutral oxygen vacancies was 0.8 eV off."}}, "run_times": {"this_property": ["Our DFT code, r²SCAN single point (32 atoms, 32 k-points): 15 s on 4 vCPUs (Intel Xeon 6975P-C).", "Our DFT code, HSE06 single point with band energies (32 atoms, 18 k-points, bands at 1 k-point): 2.2 min on 16 vCPUs (Intel Xeon).", "Our DFT code, r²SCAN single point with band energies (32 atoms, 72 k-points, bands at 4 k-points): 41 s on 4 vCPUs (Intel Xeon Platinum 8488C).", "Our DFT code, r²SCAN DFPT Γ-point phonons, permittivity and Born charges with their ground state (32 atoms, 32 k-points, further k-points of its own for the field's response): 40 s on 16 vCPUs (AMD EPYC).", "pydefect, finite-size charge corrections, 17 runs: 2 to 3 s each on 4 vCPUs (AMD EPYC), summing to 39 s.", "Its runs, timed or not, include those on the perfect crystal, and any on an element, but not those behind its hull of competing phases."]}}